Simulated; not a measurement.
{"property": "formation energy and charge levels of a defect in a 2D semiconductor or insulator", "host": "monolayer HfS₂ (1T)", "formula": "HfS2", "defect": "Rh on a site of Hf", "symbol": "Rh_Hf", "series": ["Atoms on a site of Hf, in monolayer HfS₂, with what is put in changing", "Monolayers with Rh on the site of a cation, with the host changing"], "method": "Plane-wave PAW DFT in our DFT code, on a free-standing monolayer that repeats only in its plane, with no symmetry and no vibrations. r²SCAN+rVV10 made 64 rough relaxations in a cell of 36 sites at one k-point, from different sites, remade bonds, random moves and net spins, and from the lowest neutral shapes among 120 relaxations in a learned potential. The search had no starts from the learned potential PET-MAD. In 3,051 other cases its starts gave a neutral form over 0.1 eV (4% of a typical gap) below the other first starts' in 1.0%, and such a form of another defect in 2.4%. That test covered only neutral states. r²SCAN+rVV10 relaxed the lowest few at each charge in the main cell of 108 sites at Γ, and HSE06, which has no dispersion here, relaxed the lowest few of those, and each charge's shape at the next. r²SCAN+rVV10 also tried HSE06's lowest. rev-vdW-DF2 relaxed only r²SCAN+rVV10's lowest, or failing that HSE06's. Each of these three functionals has its own lattice, which is held. Forces were brought under 0.025 eV/Å. The charges from −2 to +2 were tried. The screened hybrid is a single point on HSE06's structure. It is r²SCAN with a share of exact exchange that follows the sheet's calculated screening, from 10% at short range to 100% at long range. Spin–orbit coupling is only in the values that name it, which are single points with any moment along the normal. Each listed charge's lowest state in the main cell was tested by our DFT code's search for lower electronic states. A charged cell is corrected to a lone defect by our own form of the dielectric-slab correction (after Komsa and others, Phys. Rev. X 4, 031044), with r²SCAN+rVV10's static polarisabilities and the far atoms' potentials.", "lab_check_and_known_error": "This kind missed its lab check for levels, sites and ionisation energies, and passed it for the type of doping. The levels were measured by tunnelling in Mo and W dichalcogenides on substrates, while these sheets are free, and are themselves uncertain by 0.1 to 0.35 eV. With spin–orbit shifts added, HSE06's one-electron levels missed 21 measured depths by 0.30 eV on average (14% of the gap, against a mark of 10%), mostly by being shallower, and ordered 87% of clearly different pairs rightly. Its charge transition levels missed 12 by 0.29 eV (15%), the screened hybrid's by 0.27 (14%), and both ordered only 55% rightly. HSE06 had the measured type of doping in 24 of 26 cases, and the site, shape or spin in 10 of 14, some of them measured on thicker crystals, and two hosts' ionisation energies missed by 3% on average. Before doubtful measurements were set aside those were 25 of 29, 10 of 15 and, for three hosts, 6%. No formation energy was checked against a measurement. In r²SCAN+rVV10, and mostly in Mo and W dichalcogenides, a cell about twice as large moved formation energies and levels by 0.02 eV on average (under 1% of the mean energy or gap), though a shallow carrier's can move by 0.2. In that functional VASP repeated 49 formation energies to 0.02 eV on average (0.7% of their mean size), and 99 levels to under 0.01 eV (0.3% of the gap). In 59 cases from across this kind, a search with three times the starts found an HSE06 state that was over 0.1 eV lower (4% of a typical gap) at 10 of 195 charges, by up to 0.85 eV, though at none in a Mo or W dichalcogenide.", "definitions": "A defect counts as named while its guests stay near their sites and no other atom leaves its own by most of a bond. Other defects of the same atoms, such as swaps, weren't searched in full. Charge transition levels are thermodynamic, between the lowest shapes and spins found at each charge, and include the weakly screened energy of charging a sheet in vacuum. Of the band gaps, only the screened hybrid's and G₀W₀'s have that energy too, so a level just beyond another method's edge (a negative depth) can be inside a free sheet's gap. The screened hybrid's depths can be a few tenths of an eV too large, as its gap is mostly wider than G₀W₀'s and lacks spin–orbit coupling. A substrate or a dielectric would narrow the gap, and make donors and acceptors shallower. A carrier spreads over the cell if its mean weight on the outer half of the atoms is over 60% of that on all. A charge that is only such a carrier isn't counted, and a method that doesn't hold a charge has no value for its levels. A defect that is positive at mid-gap acts as a donor, and one that is negative as an acceptor, while a neutral one may still be a deep trap. There two charges are given where a level lies within 0.1 eV, and a neutral defect's spread carrier counts as given up. The screening length is 2π times the in-plane polarisability. One-electron levels are Kohn–Sham eigenvalues above that method's valence band, aligned by the far atoms with no charge correction. They're among the ten bands on either side of the last filled one, less those that spread over the cell. Without spin or spin–orbit coupling each holds two electrons. HSE06's solid reservoirs have r²SCAN+rVV10's cells, which are scaled to its own minimum unless they hold layers, chains or molecules. In a limit that is rich in one of the host's elements, the monolayer sets the other's, and no further compound is considered. A method in which the monolayer is unstable against its elements has no such limits. Heights count from the bent sheet, and nearest atoms are in Å from the defect's middle, with z along the normal. Moments are Hirshfeld's. A small v is a vacancy.", "notes": ["HSE06 suits metals poorly, so its formation energies that rest on metallic Rh are less sure, though the levels don't rest on that. In HSE06, r²SCAN+rVV10 and rev-vdW-DF2 that metal has a cohesion of about 4.4, 5.8 and 6.1 eV an atom.", "Rh_Hf(+2) is counted, in r²SCAN+rVV10 and the runs that start from it, with another shape. There: One Rh lies 0.47 Å sideways from a site of Hf, with 6 S at 2.33 (×2), 2.38 (×2) and 2.47 (×2) Å and 3 Hf at 3.23 and 3.37 (×2) Å. Of the host's atoms, these have drawn together: S–S from 3.56 to 2.20 Å. The sheet bends by 0.3 Å across the cell.", "Rh_Hf(+2) fits the model of its charge poorly, so its correction is less sure.", "At the charge -2, r²SCAN+rVV10 didn't hold a further electron at the defect."], "host_values": {"lattice_constants_Å": {"HSE06": [3.649], "r²SCAN+rVV10": [3.633], "rev-vdW-DF2": [3.629]}, "bonds_in_HSE06_Å": {"Hf–S": [2.55]}, "band_gap_eV": {"HSE06": 2.18, "screened hybrid": 3.05, "r²SCAN+rVV10": 1.63, "rev-vdW-DF2": 1.22, "r²SCAN+rVV10 with spin–orbit coupling": 1.56, "G₀W₀ from r²SCAN, on HSE06's structure": 3.04}, "valence_band_from_the_vacuum_eV": {"HSE06": -7.06, "screened hybrid": -7.5, "r²SCAN+rVV10": -6.71, "rev-vdW-DF2": -6.52, "r²SCAN+rVV10 with spin–orbit coupling": -6.64}, "static_screening_length_in_r²SCAN+rVV10_Å": 101.8, "carriers_trapped_by_the_perfect_sheet": {"about": "In the same cells and methods, the sheet with no defect was searched for a pair of holes or of electrons that traps itself, from joined atoms and broken bonds, and in HSE06 for a single carrier, from a few distortions. A positive depth means that they are lower trapped than in the band, and a negative one that the state is metastable. No barrier to trapping was calculated, and none of this was checked against a measurement.", "states": [{"carriers": "two holes", "structure_in_HSE06": "Of the host's atoms, these have drawn together: S–S from 3.65 to 2.09 Å. Of the host's atoms, these have drawn apart: Hf–S from 2.55 to 3.66 Å (×2). The sheet bends by 0.2 Å across the cell.", "transition": "(+2/0)", "above_the_valence_band_eV": {"HSE06": -0.27, "screened hybrid": 0.06, "r²SCAN+rVV10": -0.7}}]}, "formation_energy_eV_per_formula_unit": {"HSE06": -5.32, "r²SCAN+rVV10": -5.21, "rev-vdW-DF2": -4.72}}, "formation_energy_when_neutral_eV": {"caution": "Some of these results are doubtful; see the notes after them.", "from fcc Rh and hcp Hf": {"HSE06": 5.05, "r²SCAN+rVV10": 5.17, "rev-vdW-DF2": 4.56}, "on the two limits": "They are lower bounds, since a guest's own compounds with the host's elements may form first, which can raise them by several eV.", "Hf-rich, with Rh from fcc Rh": {"HSE06": 5.05, "r²SCAN+rVV10": 5.17, "rev-vdW-DF2": 4.56}, "S-rich, with Rh from fcc Rh": {"HSE06": -0.26, "r²SCAN+rVV10": -0.04, "rev-vdW-DF2": -0.16}, "notes_on_the_results": {"caution": ["A carrier spreads over the cell, so this value depends on the cell's size. In r²SCAN+rVV10 it moves by +0.09 eV from Γ to the zone's boundary."]}}, "charge_with_the_Fermi_level_at_mid_gap": {"HSE06": "-1", "screened hybrid": "-1", "r²SCAN+rVV10": "-1", "rev-vdW-DF2": "-1"}, "charges_stable_within_the_gap": {"HSE06": [1, -1], "screened hybrid": [1, 0, -1]}, "charge_transition_levels": [{"transition": "(+2/+1)", "caution": "Some of these results are doubtful; see the notes after them.", "from_the_vacuum_eV": {"HSE06": -7.56, "screened hybrid": -7.54, "r²SCAN+rVV10": -7.33, "r²SCAN+rVV10 with spin–orbit coupling": -7.31}, "above_the_valence_band_eV": {"HSE06": -0.5, "screened hybrid": -0.04, "r²SCAN+rVV10": -0.63, "r²SCAN+rVV10 with spin–orbit coupling": -0.67}, "below_the_conduction_band_eV": {"HSE06": 2.68, "screened hybrid": 3.1, "r²SCAN+rVV10": 2.25, "r²SCAN+rVV10 with spin–orbit coupling": 2.24}, "notes_on_the_results": {"caution": ["The defect overlaps its images, so this value depends on the cell's size. In r²SCAN+rVV10 it moves by -0.15 eV from Γ to the zone's boundary. In HSE06 and the screened hybrid the perfect sheet's own level for trapped holes is deeper than this one or within 0.2 eV of it, so in this step the defect holds them little better, if at all. At the charge +2, r²SCAN+rVV10 has another shape or spin than HSE06, and rev-vdW-DF2 starts from that. At the charge +2 the carrier is lower when spread over the cell in r²SCAN+rVV10, where a higher state that holds it is counted. At the charge +1 the carrier is lower when spread over the cell in r²SCAN+rVV10, where a higher state that holds it is counted."]}}, {"transition": "(+1/0)", "caution": "Some of these results are doubtful; see the notes after them.", "from_the_vacuum_eV": {"HSE06": -6.73, "screened hybrid": -6.9, "r²SCAN+rVV10": -7.17, "rev-vdW-DF2": -7.18, "r²SCAN+rVV10 with spin–orbit coupling": -7.23}, "above_the_valence_band_eV": {"HSE06": 0.33, "screened hybrid": 0.6, "r²SCAN+rVV10": -0.46, "rev-vdW-DF2": -0.66, "r²SCAN+rVV10 with spin–orbit coupling": -0.59}, "below_the_conduction_band_eV": {"HSE06": 1.85, "screened hybrid": 2.46, "r²SCAN+rVV10": 2.09, "rev-vdW-DF2": 1.88, "r²SCAN+rVV10 with spin–orbit coupling": 2.15}, "notes_on_the_results": {"caution": ["A carrier spreads over the cell at one of the two charges, so this value depends on the cell's size. In r²SCAN+rVV10 it moves by -0.00 eV from Γ to the zone's boundary. At the charge +1 the carrier is lower when spread over the cell in r²SCAN+rVV10, where a higher state that holds it is counted. In HSE06 the charge 0 is never the lowest (negative U)."]}}, {"transition": "(0/-1)", "caution": "Some of these results are doubtful; see the notes after them.", "from_the_vacuum_eV": {"HSE06": -6.8, "screened hybrid": -6.83, "r²SCAN+rVV10": -6.5, "rev-vdW-DF2": -6.31, "r²SCAN+rVV10 with spin–orbit coupling": -6.43}, "above_the_valence_band_eV": {"HSE06": 0.26, "screened hybrid": 0.67, "r²SCAN+rVV10": 0.21, "rev-vdW-DF2": 0.21, "r²SCAN+rVV10 with spin–orbit coupling": 0.21}, "below_the_conduction_band_eV": {"HSE06": 1.93, "screened hybrid": 2.39, "r²SCAN+rVV10": 1.41, "rev-vdW-DF2": 1.02, "r²SCAN+rVV10 with spin–orbit coupling": 1.35}, "notes_on_the_results": {"caution": ["A carrier spreads over the cell, so this is a shallow, band-like level whose depth is mostly set by the cell's size, above all in the screened hybrid. In r²SCAN+rVV10 it moves by -0.05 eV from Γ to the zone's boundary. In HSE06 the charge 0 is never the lowest (negative U)."]}}, {"transition": "(+1/-1)", "caution": "Some of these results are doubtful; see the notes after them.", "from_the_vacuum_eV": {"HSE06": -6.77, "screened hybrid": -6.86, "r²SCAN+rVV10": -6.83, "rev-vdW-DF2": -6.75, "r²SCAN+rVV10 with spin–orbit coupling": -6.83}, "above_the_valence_band_eV": {"HSE06": 0.29, "screened hybrid": 0.63, "r²SCAN+rVV10": -0.13, "rev-vdW-DF2": -0.23, "r²SCAN+rVV10 with spin–orbit coupling": -0.19}, "below_the_conduction_band_eV": {"HSE06": 1.89, "screened hybrid": 2.42, "r²SCAN+rVV10": 1.75, "rev-vdW-DF2": 1.45, "r²SCAN+rVV10 with spin–orbit coupling": 1.75}, "notes_on_the_results": {"caution": ["At the charge +1 the carrier is lower when spread over the cell in r²SCAN+rVV10, where a higher state that holds it is counted."]}}], "agreement_of_the_methods": "HSE06, r²SCAN+rVV10 and rev-vdW-DF2 agree on the sign of the formation energy from the elements, and span 0.61 eV, or 12% of the largest. HSE06, screened hybrid, r²SCAN+rVV10 and rev-vdW-DF2 agree on its charge at mid-gap. From the vacuum, the 3 functionals' (+2/+1) levels span 0.23 eV, or 11% of HSE06's gap. From the vacuum, the 4 functionals' (+1/0) levels span 0.45 eV, or 21% of HSE06's gap. From the vacuum, the 4 functionals' (0/-1) levels span 0.52 eV, or 24% of HSE06's gap. From the vacuum, the 4 functionals' (+1/-1) levels span 0.11 eV, or 5% of HSE06's gap.", "states": [{"charge": 2, "method": "HSE06", "net_spin_μB": 1, "structure": "One Rh lies 0.05 Å along the normal and 0.26 Å sideways from a site of Hf, with 6 S at 2.34, 2.36, 2.38 and 2.45 (×3) Å and 5 Hf at 3.29, 3.47, 3.56 and 3.76 (×2) Å. Around a taken site of Hf, S–S has closed from 3.65 to 3.14 Å. Of the host's atoms, these have drawn together: S–S from 3.65 to 2.09 Å. Of the host's atoms, these have drawn apart: Hf–S from 2.55 to 3.44 Å and Hf–S from 2.55 to 3.82 Å. The sheet bends by 0.2 Å across the cell.", "largest_moments_μB": ["Rh 0.38", "S 0.16", "S 0.13", "S 0.09"], "Bader_charges_e": ["Rh +0.64"], "one_electron_levels_in_the_gap_eV": {"HSE06": ["0.50: down, empty, 59% on S, 32% on Rh, 8% on Hf"], "r²SCAN+rVV10 with spin–orbit coupling": ["0.07: empty", "0.92 (×2): empty", "1.53: empty"]}, "charge_correction_eV": 1.85, "nearest_atoms": ["Rh 0.00 0.00 -0.11", "S 0.17 -2.11 -1.15", "S 1.90 -0.57 1.34", "S -1.60 -1.10 1.38", "S -1.73 0.79 -1.48", "S -0.08 1.87 1.35", "S 1.72 0.82 -1.65", "Hf 1.70 2.82 -0.16", "Hf -1.84 2.94 -0.12", "Hf -3.55 -0.23 0.03", "Hf -1.72 -3.34 0.15", "S 3.06 1.16 1.52", "Hf 3.73 -0.29 -0.51", "Hf 1.94 -3.64 -0.20"], "next_states_found": [{"higher_by_eV": {"HSE06": 0.02}, "net_spin_μB": 1, "structure": "One Rh lies 0.13 Å along the normal and 0.07 Å sideways from a site of Hf, with 6 S at 2.33 (×2), 2.38 (×2) and 2.44 (×2) Å and 4 Hf at 3.58 (×2) and 3.79 (×2) Å. Of the host's atoms, these have drawn together: S–S from 3.65 to 2.04 Å. Of the host's atoms, these have drawn apart: Hf–S from 2.55 to 3.63 Å (×2)."}, {"higher_by_eV": {"HSE06": 0.08}, "net_spin_μB": 1, "structure": "One Rh lies 0.47 Å sideways from a site of Hf, with 6 S at 2.29 (×2), 2.37 (×2) and 2.46 (×2) Å and 3 Hf at 3.28 and 3.42 (×2) Å. Of the host's atoms, these have drawn together: S–S from 3.56 to 2.16 Å. The sheet bends by 0.2 Å across the cell."}]}, {"charge": 1, "method": "HSE06", "net_spin_μB": 0, "structure": "One S lies 0.26 Å outwards and 1.00 Å sideways from a site of S, with 1 S at 2.10 Å and 2 Hf at 2.56 and 2.71 Å. From it, that site's other neighbours are 1 Hf at 3.82 Å. One Rh lies 0.23 Å sideways from a site of Hf, with 6 S at 2.38, 2.40 and 2.45 (×4) Å and 5 Hf at 3.22, 3.44, 3.55, 3.68 and 3.70 Å. Around a taken site of Hf, S–S has closed from 3.65 to 3.20 Å. Those two sites are 4.45 Å apart. Of the host's atoms, these have drawn apart: Hf–S from 2.55 to 3.44 Å. The sheet bends by 0.2 Å across the cell.", "Bader_charges_e": ["S -0.59", "Rh +0.56"], "one_electron_levels_in_the_gap_eV": {"HSE06": [], "r²SCAN+rVV10 with spin–orbit coupling": []}, "charge_correction_eV": 0.47, "nearest_atoms": ["S 1.50 0.57 1.53", "Rh -1.50 -0.57 -0.06", "S 0.32 -1.16 1.34", "S -1.41 -2.67 -1.31", "S -3.15 -1.69 1.37", "S -1.67 1.34 1.37", "S 0.17 0.25 -1.63", "S -3.29 0.22 -1.53", "Hf 2.16 -0.85 -0.50", "Hf 0.11 2.21 -0.11", "Hf 4.23 2.50 -0.32", "S 3.89 -1.83 1.14", "S 2.12 3.29 -1.36", "Hf -3.37 2.32 -0.17", "Hf -3.22 -3.83 0.03", "Hf -5.04 -0.78 -0.04", "S 4.02 4.34 1.36", "S 5.73 1.31 1.27", "S 0.32 4.33 1.38", "S 4.00 0.33 -1.62", "Hf 0.34 -4.17 -0.32"], "next_states_found": [{"higher_by_eV": {"HSE06": 0.14}, "net_spin_μB": 0, "structure": "One Rh lies 0.07 Å sideways from a site of Hf, with 6 S at 2.37 (×2), 2.43 (×3) and 2.44 Å and 4 Hf at 3.48 (×2) and 3.74 (×2) Å. Of the host's atoms, these have drawn together: S–S from 3.65 to 2.05 Å. Of the host's atoms, these have drawn apart: Hf–S from 2.55 to 3.68 Å (×2)."}]}, {"charge": 0, "method": "HSE06", "net_spin_μB": 1, "structure": "One Rh lies on a site of Hf, with 6 S at 2.44 Å and 6 Hf at 3.54 Å.", "Bader_charges_e": ["Rh +0.60"], "holes_spread_over_the_cell": 1, "one_electron_levels_in_the_gap_eV": {"HSE06": [], "r²SCAN+rVV10 with spin–orbit coupling": []}, "nearest_atoms": ["Rh 0.00 0.00 0.01", "S 0.00 -1.99 -1.41", "S -1.72 0.99 -1.41", "S 0.00 1.99 1.43", "S 1.72 0.99 -1.41", "S 1.72 -1.00 1.43", "S -1.72 -1.00 1.43", "Hf 3.54 0.00 0.01", "Hf 1.77 3.07 0.01", "Hf -3.54 0.00 0.01", "Hf -1.77 3.07 0.01", "Hf 1.77 -3.07 0.01", "Hf -1.77 -3.07 0.01"], "next_states_found": [{"higher_by_eV": {"HSE06": 1.64}, "net_spin_μB": 1, "structure": "One S lies 0.27 Å outwards and 1.01 Å sideways from a site of S, with 1 S at 2.10 Å and 2 Hf at 2.57 and 2.72 Å. From it, that site's other neighbours are 1 Hf at 3.84 Å. One Rh lies 0.23 Å sideways from a site of Hf, with 6 S at 2.38, 2.40 and 2.45 (×4) Å and 5 Hf at 3.22, 3.45, 3.55, 3.69 and 3.71 Å. Around a taken site of Hf, S–S has closed from 3.65 to 3.20 Å. Those two sites are 4.45 Å apart. Of the host's atoms, these have drawn apart: Hf–S from 2.55 to 3.43 Å. The sheet bends by 0.2 Å across the cell."}]}, {"charge": -1, "method": "HSE06", "net_spin_μB": 0, "structure": "One Rh lies on a site of Hf, with 6 S at 2.44 Å and 6 Hf at 3.54 Å.", "Bader_charges_e": ["Rh +0.60"], "one_electron_levels_in_the_gap_eV": {"HSE06": [], "r²SCAN+rVV10 with spin–orbit coupling": []}, "charge_correction_eV": 0.48, "nearest_atoms": ["Rh 0.00 0.00 -0.01", "S 0.00 1.99 1.41", "S 1.72 -0.99 1.41", "S -1.72 -0.99 1.41", "S 0.00 -1.99 -1.42", "S -1.72 0.99 -1.42", "S 1.72 0.99 -1.43", "Hf -1.77 3.07 -0.01", "Hf 1.77 -3.07 0.00", "Hf 1.77 3.07 -0.01", "Hf -1.77 -3.07 0.00", "Hf -3.54 0.00 0.00", "Hf 3.54 0.00 -0.01"]}], "run_times": ["r²SCAN+rVV10 single point in our DFT code (36 atoms): 14 s on 4 vCPUs (AMD EPYC).", "r²SCAN+rVV10 rough relaxations of the search, up to eight in turn, in our DFT code, 15 runs (36 atoms): 33 to 1,636 s each on 4 vCPUs (AMD EPYC 9755).", "relaxations with a learned potential, and not DFT (36 atoms): 2 s on one shared H100.", "r²SCAN+rVV10 single point in our DFT code, 6 runs (108 atoms): 43 to 202 s each on 16 vCPUs (AMD EPYC, AMD EPYC 9755, Intel Xeon Platinum 8488C).", "r²SCAN+rVV10 relaxation in our DFT code, 14 runs (108 atoms): 144 to 903 s each on 16 vCPUs (AMD EPYC 9755, Intel Xeon 6975P-C, Intel Xeon Platinum 8488C).", "HSE06 single point in our DFT code (108 atoms): 17 s on one H200.", "HSE06 relaxation in our DFT code, 12 runs (108 atoms): 15 to 50 s each on one H100.", "HSE06 search for a lower electronic state in our DFT code, 5 runs (108 atoms): 42 to 123 s each on one H100.", "r²SCAN+rVV10 search for a lower electronic state in our DFT code, 5 runs (108 atoms): 365 to 424 s each on 16 vCPUs (AMD EPYC 9755).", "screened hybrid single point in our DFT code (108 atoms): 38 s on one H200.", "screened hybrid single point with a search for a lower electronic state in our DFT code, 4 runs (108 atoms): 45 to 202 s each on one H100.", "rev-vdW-DF2 single point in our DFT code (108 atoms): 30 s on 16 vCPUs (AMD EPYC).", "rev-vdW-DF2 relaxation with a search for a lower electronic state in our DFT code, 4 runs (108 atoms): 152 to 376 s each on 16 vCPUs (AMD EPYC 9755).", "r²SCAN+rVV10 spin–orbit single point in our DFT code (108 atoms): 22 s on one H100.", "r²SCAN+rVV10 spin–orbit single point with a search for a lower electronic state in our DFT code, 4 runs (108 atoms): 21 to 44 s each on one H100."]}